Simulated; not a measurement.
{"formula": "CuMoTeO6", "space_group": "P-42_1m", "property": "band gap and magnetic moments under pressure", "method": {"name": "r²SCAN+rVV10, from cells of slightly less and more volume with the shape and atoms relaxed, at 0 K", "program": "dft", "known_error": "In our tests of r²SCAN on nine mostly stiff crystals without moments, the gap's dE/d ln V was on average 1.0 eV from the measured one and its dE/dP 7 meV per GPa, though a soft crystal's error per GPa can be many times that, and those tests say nothing of a magnet's slopes."}, "notes": ["Its molecules, chains or layers are only weakly bound to one another, so the modulus, and any slope per GPa, is rough.", "The slopes leave out spin–orbit coupling, which can change them.", "The remaining notes are on the crystal's structure and ground state.", "r²SCAN binds monovalent Cu in oxides too weakly against divalent Cu and the metal, by about 0.1 eV for each Cu atom in our test against measurement. So it makes Cu₂O unstable against CuO and Cu, though the real one is stable.", "Without a U, the gap in r²SCAN+rVV10 of a compound with moments on an open d shell can be several times too narrow.", "r²SCAN+rVV10 can choose the wrong magnetic order, or give one to a crystal that really has none."], "caution": "Some of these results are doubtful; see the notes after them.", "values": {"gap_slope_with_pressure_meV_per_GPa": -6.5, "gap_slope_with_log_volume_eV": 0.42, "least_direct_gap_slope_with_log_volume_eV": 0.28, "log_moment_slope_with_log_volume": 0.03, "hydrostatic_bulk_modulus_GPa": 65.0}, "structure": {"cell": {"a": 5.132, "c": 8.762}, "sites": [["Cu", "2a", 0, 0, 0], ["Mo", "2c", 0, 0.5, 0.3166], ["Te", "2c", 0, 0.5, 0.7584], ["O", "4e", 0.191, 0.691, 0.4317], ["O", "4e", 0.2827, 0.7827, 0.792], ["O", "4e", 0.3032, 0.8032, 0.0948]], "relaxed_in": "r²SCAN+rVV10", "starting_structure": "a calculated one from the Open Quantum Materials Database"}, "ground_state": {"method": "r²SCAN+rVV10", "program": "dft", "energy_above_hull_meV_per_atom": 64, "band_gap_eV": 0.67, "band_gap_with_spin_orbit_eV": 0.63, "magnetic_order": "ferromagnetic", "kind_of_order_is_decided_in_this_method": false}, "notes_on_the_results": {"notes": ["With 2% less and more volume (steps of 0.02 in ln V), and the shape and atoms relaxed, in the same magnetic order, the pressure changes by +1.43 and −1.17 GPa, which is a bulk modulus of 65.0 GPa. Each 1% of volume changes a by 0.18% and c by 0.64%.", "The r²SCAN+rVV10 gap changes by −9 meV when squeezed and by +8 meV when stretched, so dE/d ln V is 0.42 eV and dE/dP is −6.5 meV per GPa.", "The least direct gap changes by −6 meV when squeezed and by +5 meV when stretched, so its dE/d ln V is 0.28 eV and its dE/dP is −4.4 meV per GPa.", "The integral of the spin density's size, which is 0.12 μB per atom, changes by −0.05% when squeezed and by +0.06% when stretched, so d ln m/d ln V is 0.03. The net moment doesn't change.", "A small strain leads to a lower energy, so the structure may be unstable, and these results are for it with its symmetry kept.", "A slope of under 1 eV in the volume is within the method's error, so even its sign is unsure.", "The remaining notes are on the crystal's structure and ground state.", "The magnetic order is undecided, since the lowest states are too close to rank with confidence."]}, "run_times": {"this_property": ["r²SCAN+rVV10 relaxation in a fixed cell, 7 runs (18 atoms, 150 k-points, spin-polarised): from 19 s to 59 s (both of those: 5 steps) on 16 vCPUs, summing to 3.6 min.", "r²SCAN+rVV10 single point with band energies, 3 runs (18 atoms, 150 k-points, spin-polarised): from 12 s (bands at 33 k-points) to 24 s (bands at 26 k-points) on 16 vCPUs, summing to 49 s.", "Together these used 71 vCPU-minutes."]}}